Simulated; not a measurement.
{"formula": "La2Pt4InSb3", "space_group": "P-4m2", "property": "electric field gradients and quadrupole couplings", "method": {"name": "r²SCAN", "program": "dft", "known_error": "These runs use's own PAW data, which differ from the ground state's."}, "notes": ["The gradients are for atoms at rest. Vzz is the tensor's principal value of largest size. A coupling is the size of eQVzz/h, for the isotope's tabulated quadrupole moment Q (Stone, IAEA, INDC(NDS)-0833, 2021). A site's number counts its element's sites in the structure's order.", "Spin–orbit coupling is left out, which can move the gradients at and beside Pt, In and Sb. In our tests it moved some heavy elements' by next to nothing, and Bi's in Bi₂Se₃ by over half."], "caution": "Some of these results are doubtful; see the notes after them.", "values": {"sites": {"La": {"Vzz_1e21_V_per_m2": -3.71, "asymmetry": 0.75, "isotope": "139La", "quadrupole_coupling_size_MHz": 18.5, "highest_NQR_line_MHz": 3.72}, "Pt1": {"Vzz_1e21_V_per_m2": -9.46, "asymmetry": 0.0, "Vzz_axis": "along c"}, "Pt2": {"Vzz_1e21_V_per_m2": -8.68, "asymmetry": 0.0, "Vzz_axis": "along c"}, "Pt3": {"Vzz_1e21_V_per_m2": -5.34, "asymmetry": 0.32, "Vzz_axis": "along c (towards a neighbouring Sb)"}, "In": {"Vzz_1e21_V_per_m2": -9.15, "asymmetry": 0.0, "isotope": "115In", "quadrupole_coupling_size_MHz": 171, "highest_NQR_line_MHz": 28.5}, "Sb1": {"Vzz_1e21_V_per_m2": -10.2, "asymmetry": 0.0, "isotope": "121Sb", "quadrupole_coupling_size_MHz": 134, "highest_NQR_line_MHz": 40.1}, "Sb2": {"Vzz_1e21_V_per_m2": -2.93, "asymmetry": 0.67, "isotope": "121Sb", "quadrupole_coupling_size_MHz": 38.5, "highest_NQR_line_MHz": 10.7}}}, "structure": {"cell": {"a": 4.584, "c": 10.816}, "sites": [["La", "2g", 0, 0.5, 0.2359], ["Pt", "1a", 0, 0, 0], ["Pt", "1b", 0.5, 0.5, 0], ["Pt", "2g", 0, 0.5, 0.6311], ["In", "1c", 0.5, 0.5, 0.5], ["Sb", "1d", 0, 0, 0.5], ["Sb", "2g", 0, 0.5, 0.8708]], "relaxed_in": "r²SCAN", "starting_structure": "a calculated one from the Alexandria database"}, "ground_state": {"method": "r²SCAN", "program": "dft", "energy_above_hull_meV_per_atom": 35, "magnetic_order": "none"}, "notes_on_the_results": {"notes": ["By Löwdin's projections in the DFT code, Pt1's d orbitals hold 9.13 electrons, and dxy + dx²−y² − (dxz + dyz)/2 − dz² is +0.07, with z along the axis of Vzz; Pt2's d orbitals hold 9.13 electrons, and dxy + dx²−y² − (dxz + dyz)/2 − dz² is +0.05, with z along the axis of Vzz; Pt3's d orbitals hold 9.09 electrons, and dxy + dx²−y² − (dxz + dyz)/2 − dz² is −0.02, with z along the axis of Vzz. These counts move charge from anions to cations, so they compare only between sites with like neighbours, and to about 0.03 electron. A positive imbalance makes Vzz more positive, but uneven p orbitals, which aren't counted, often outweigh it.", "The gradient at Pt1, Pt2 and Pt3 is what is left of large parts that cancel.", "At La, In, Sb1 and Sb2, a coarser mesh of k-points may change the gradient by up to a quarter, or by 0.04 × 10²¹ V/m² where it is small.", "We haven't compared a gradient at Pt1, Pt2 and Pt3 with measurement, so the known error doesn't cover it."]}, "run_times": {"this_property": ["r²SCAN single point with electric field gradients (10 atoms, 1,690 k-points): 2.3 min on 4 vCPUs (Intel Xeon).", "r²SCAN single point with electric field gradients on a coarser k-mesh as a check (10 atoms, 784 k-points): 91 s on 4 vCPUs (Intel Xeon).", "r²SCAN single point (10 atoms, 384 k-points): 46 s on 4 vCPUs (AMD EPYC).", "Together these used 18 vCPU-minutes."]}}